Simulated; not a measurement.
{"formula": "BiV3O9", "space_group": "C222_1", "property": "Seebeck coefficient against doping and temperature", "of": {"carriers": "holes"}, "method": {"name": "Boltzmann equation at a constant relaxation time, on HSE06's bands with spin–orbit coupling, as our own script fitted them to its levels and r²SCAN's", "program": "The DFT code and BoltzTraP2 26.3.1", "known_error": "In our only tests with gaps over 1 eV in r²SCAN, on three oxides and TiCoSb, whose gaps reach 2.2 eV, it fell short of all 14 measured coefficients, typically by a third."}, "notes": ["BoltzTraP2 interpolated the bands from 59 k-points that symmetry leaves distinct, and misses further points near the edges by about 4 meV.", "Each mass is that of one parabolic band with as many holes and the same conductivity or Seebeck coefficient.", "The values without an axis are for grains of all orientations side by side.", "While one sign of carrier conducts, the coefficient depends on how the relaxation time changes with energy, and not on its length. The second set of values has scattering in proportion to the density of states, which in doped crystals missed measurements by more, nearly always falling short, and sometimes had the wrong sign.", "Doping only moves the Fermi level in the static crystal's bands, which is crude at 10²¹ per cm³. Phonon drag and polarons are left out, and whether the crystal can be so doped or so heated isn't calculated.", "The remaining notes are on the crystal's structure and ground state.", "With spin–orbit coupling a gap in r²SCAN is usually too narrow, so it needn't be nearer the real one than the gap without."], "caution": "Some of these results are doubtful; see the notes after them.", "structure": {"cell": {"a": 8.997, "b": 11.779, "c": 7.521}, "sites": [["Bi", "4a", 0.1235, 0, 0], ["V", "4a", 0.7429, 0, 0], ["V", "8c", 0.0279, 0.3239, 0.468], ["O", "4b", 0, 0.3719, 0.25], ["O", "8c", 0.0147, 0.186, 0.4767], ["O", "8c", 0.1265, 0.3884, 0.9262], ["O", "8c", 0.1513, 0.0259, 0.6783], ["O", "8c", 0.1939, 0.3729, 0.5366]], "relaxed_in": "r²SCAN", "starting_structure": "a calculated one from the Alexandria database"}, "values": {"net_doping_per_cm3": [1e+18, 1e+19, 1e+20, 1e+21], "seebeck_coefficient_microvolt_per_K": {"300 K": [639, 441, 252, 110], "600 K": [743, 545, 348, 163], "900 K": [782, 584, 386, 190]}, "seebeck_coefficient_with_scattering_by_density_of_states_microvolt_per_K": {"300 K": [551, 354, 166, 42], "600 K": [666, 468, 273, 105], "900 K": [726, 528, 331, 145]}, "seebeck_coefficient_by_axis_microvolt_per_K": {"a": {"300 K": [657, 459, 271, 124], "600 K": [755, 557, 360, 168], "900 K": [785, 587, 388, 189]}, "b": {"300 K": [641, 444, 259, 133], "600 K": [772, 574, 378, 196], "900 K": [813, 615, 417, 222]}, "c": {"300 K": [624, 427, 235, 84], "600 K": [717, 519, 322, 136], "900 K": [760, 562, 364, 169]}}, "conductivity_over_relaxation_time_1e18_per_ohm_m_s": {"300 K": [0.013, 0.13, 1.2, 9.1], "600 K": [0.0088, 0.087, 0.86, 7.4], "900 K": [0.0066, 0.066, 0.65, 5.9]}, "conductivity_over_relaxation_time_by_axis_1e18_per_ohm_m_s": {"a": {"300 K": [0.013, 0.13, 1.3, 11], "600 K": [0.011, 0.11, 1.0, 9.5], "900 K": [0.0083, 0.083, 0.82, 7.5]}, "b": {"300 K": [0.0065, 0.065, 0.61, 4.9], "600 K": [0.0051, 0.051, 0.51, 4.8], "900 K": [0.0045, 0.045, 0.45, 4.3]}, "c": {"300 K": [0.018, 0.18, 1.7, 11], "600 K": [0.011, 0.11, 1.0, 7.9], "900 K": [0.0071, 0.071, 0.7, 5.9]}}, "fermi_level_below_the_valence_band_top_eV": {"300 K": [-0.12, -0.06, 0.0, 0.09], "600 K": [-0.32, -0.2, -0.08, 0.06], "900 K": [-0.54, -0.37, -0.19, 0.01]}, "conductivity_mass_in_electron_masses": {"300 K": [2.2, 2.2, 2.3, 3.1], "600 K": [3.2, 3.2, 3.3, 3.8], "900 K": [4.3, 4.3, 4.3, 4.8]}, "seebeck_mass_in_electron_masses": {"300 K": [3.1, 3.1, 3.2, 4.0], "600 K": [3.5, 3.5, 3.5, 3.4], "900 K": [3.1, 3.1, 3.1, 2.9]}, "highest_power_factor_over_relaxation_time_1e10_W_per_m_K2_s": {"300 K": 11, "600 K": 20, "900 K": 21}, "doping_at_that_power_factor_per_cm3": {"300 K": 7e+20, "600 K": 9e+20, "900 K": 1e+21}, "seebeck_coefficient_at_that_power_factor_microvolt_per_K": {"300 K": 125, "600 K": 174, "900 K": 190}, "gap_of_these_bands_eV": 3.79}, "ground_state": {"method": "r²SCAN", "program": "dft", "energy_above_hull_meV_per_atom": 45, "magnetic_order": "none"}, "notes_on_the_results": {"notes": ["The bands are r²SCAN's, corrected by a fit to HSE06's own levels at 50 k-points. Near the edges the fit misses a point that is left out of it by about 12 meV, on average.", "The bands have a gap of 3.79 eV, against a gap of 2.75 eV in r²SCAN with spin–orbit coupling.", "Within 0.3 eV of their top, the valence bands have maxima at a point near k = (0, 0.6, 0) (2 valleys, in one spin–orbit branch), at the zone-boundary point k = (0, 1, 0) (one valley, in one spin–orbit branch, 0.01 eV lower), at the zone-boundary point k = (0, 0, 0.5) (one valley, in one spin–orbit branch, 0.06 eV lower), at the zone-boundary point k = (0, 0, 0.5) (one valley, shared by 3 bands of one spin, 0.09 eV lower) and further off at other points. Here k is in the reciprocal axes of the conventional cell. Near the valence band's top the fit misses one of HSE06's own levels by 30 meV, so a valley there may be only the fit's, and the holes' masses and coefficients may be well off. Valleys with a barrier of under 15 meV between them count as one. Where the coupling parts the spins, a valley that is named for a point may lie beside it.", "The highest power factor is sought among the dopings of 10¹⁷ to 10²¹ per cm³ that give the coefficient the carriers' own sign, and leave the Fermi level within 0.5 eV of the gap. At 900 K it is still rising at one of those limits.", "The remaining notes are on the crystal's structure and ground state.", "Without spin–orbit coupling, a wide gap in r²SCAN of an oxide of Bi is typically within about 10% of the measured edge of absorption."]}, "run_times": {"this_property": ["r²SCAN+SOC single point with band energies, 4 runs (26 atoms, 3×3×3 k-mesh): from 22 s (bands at 8 k-points) to 82 s (bands at 67 k-points) on 16 vCPUs, summing to 4.2 min.", "Gaussian-process model of a hybrid's correction to the bands, 4 runs: 1 to 4 s each on 4 vCPUs, summing to 11 s.", "HSE06+SOC single point with band energies, 7 runs (26 atoms, 3×3×3 k-mesh, bands at 6 k-points, light settings): 4.7 to 9.2 min each on 16 vCPUs, summing to 44 min.", "BoltzTraP2, band interpolation and Boltzmann transport (26 atoms, 50 bands, 59 irreducible k-points): 11 s on 4 vCPUs (AMD EPYC).", "BoltzTraP2, band interpolation and search for valleys (26 atoms, 50 bands, 59 irreducible k-points): 3 s on 4 vCPUs (AMD EPYC).", "Together these used 13 vCPU-hours."]}}